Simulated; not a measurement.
{"formula": "SrZnAs2O7", "space_group": "P2_1/c", "property": "elastic stiffness", "method": {"name": "r²SCAN, from the stresses under strains of about 1% with the atoms relaxed, at 0 K", "program": "dft", "known_error": "In our tests of r²SCAN on semiconductors and insulators without moments, the bulk modulus was typically 6% from the measured one (167 crystals), and the shear modulus 4%, mostly too high (57)."}, "notes": ["The constants are the independent ones, in Voigt's notation, with x along a and y in the plane of a and b.", "The first three moduli are a polycrystal's, as Hill's means of Reuss's and Voigt's bounds, and they give the sound speeds and the Debye temperature. The hydrostatic bulk modulus is a single crystal's, in the limit of zero pressure. The minimum conductivity is Cahill's estimate of what vibrations alone would carry in the same solid fully disordered, at high temperature, and isn't the crystal's.", "An elastically stable crystal can still have unstable vibrations.", "The remaining notes are on the crystal's structure and ground state.", "The gap in r²SCAN is typically 20 to 30% too narrow, by our tests."], "structure": {"cell": {"a": 5.528, "b": 8.341, "c": 14.142, "beta": 111.89}, "sites": [["Sr", "4e", 0.0098, 0.17, 0.2185], ["Zn", "4e", 0.2719, 0.6437, 0.6099], ["As", "4e", 0.3417, 0.1941, 0.0142], ["As", "4e", 0.4166, 0.0233, 0.6616], ["O", "4e", 0.0979, 0.1725, 0.9009], ["O", "4e", 0.1737, 0.0463, 0.7023], ["O", "4e", 0.279, 0.0984, 0.1076], ["O", "4e", 0.3086, 0.6178, 0.7661], ["O", "4e", 0.3172, 0.1005, 0.5376], ["O", "4e", 0.3516, 0.6551, 0.4757], ["O", "4e", 0.4984, 0.1669, 0.3472]], "relaxed_in": "r²SCAN", "starting_structure": "a calculated one from the Materials Cloud three-dimensional crystals database, as copied in the data set Massive Atomic Diversity"}, "values": {"bulk_modulus_GPa": 62.1, "shear_modulus_GPa": 33.7, "young_modulus_GPa": 85.5, "poisson_ratio": 0.27, "elastically_stable": true, "elastic_constants_GPa": {"C11": 119, "C12": 50.6, "C13": 40.2, "C22": 106, "C23": 37.3, "C33": 89.1, "C44": 30.7, "C55": 40.0, "C66": 42.2, "C15": -12.0, "C25": -11.7, "C35": 3.0, "C46": -9.0}, "density_g_per_cm3": 4.55, "hydrostatic_bulk_modulus_GPa": 61.0, "bulk_modulus_bounds_GPa": [61.0, 63.3], "shear_modulus_bounds_GPa": [32.4, 34.9], "universal_anisotropy_index": 0.43, "bulk_over_shear_modulus": 1.85, "young_moduli_along_x_y_z_GPa": [86.1, 76.8, 68.7], "linear_compressibilities_along_x_y_z_per_TPa": [3.97, 5.29, 7.14], "longitudinal_sound_speed_km_per_s": 4.85, "transverse_sound_speed_km_per_s": 2.72, "mean_sound_speed_km_per_s": 3.03, "debye_temperature_K": 376, "minimum_lattice_thermal_conductivity_W_per_m_K": 1.0}, "ground_state": {"method": "r²SCAN", "program": "dft", "energy_above_hull_meV_per_atom": 0, "magnetic_order": "none"}, "run_times": {"this_property": ["r²SCAN relaxation in a fixed cell for the elastic constants, 5 runs (44 atoms, 36 k-points): from 78 s (3 steps) to 5.2 min (7 steps) on 4 vCPUs, summing to 16 min.", "r²SCAN relaxation in a fixed cell for the elastic constants, 2 runs (44 atoms, 36 k-points, 7 steps): 78 to 87 s each on 16 vCPUs.", "r²SCAN relaxation in a fixed cell for the elastic constants, 2 runs (44 atoms, 36 k-points, 7 steps): 5 to 6 s each on one H100 GPU.", "Together these used 1.8 vCPU-hours and 11 s of an H100."]}}